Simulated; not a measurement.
{"formula": "Er2S3", "space_group": "P2_1/m", "property": "relaxed structure and ground state", "method": {"name": "LAK", "program": "VASP 6.6.1", "in_general": "The crystal is relaxed with density functional theory in VASP, a plane-wave PAW code, using LAK, a meta-GGA functional, with spin. DFT starts from a learned potential's guess (PET-MAD or PET-OMat) where that lies near the starting structure, and from the starting structure too where the guess goes far. A few collinear magnetic orders are tried wherever a moment survives, and the relaxation keeps the starting symmetry unless such an order lowers it. All this is at 0 K, for perfectly ordered crystals, without zero-point energy, spin–orbit coupling, a Hubbard U or long-range dispersion forces. VASP gives the energies, forces and stresses, and our own optimiser moves the atoms and the cell, with the stress corrected for the finite cutoff.", "caveats": ["Holding 4f in the core can leave false steps in formation energy against La and Lu, which keep it in the valence. We haven't measured them in LAK. A frozen 4f shell overstates the lanthanides' contraction. In our r²SCAN tests against measured cells, insulators' volumes were typically 2% too large with Pr or Nd and 1 to 2% too small with Dy to Tm, against 0.5% too large with Y, La or Lu.", "Our PAW files hold the 4f electrons of Er in the core, as those of a trivalent ion, so its 4f moments and levels are left out unless a method treats that shell by name."]}, "notes": ["Er is calculated as trivalent, with its 4f electrons held in the core, so their moment and levels are left out.", "Holding 4f in the core can leave false steps in formation energy against La and Lu, which keep it in the valence. We haven't measured them in LAK. A frozen 4f shell overstates the lanthanides' contraction. In our r²SCAN tests against measured cells, insulators' volumes were typically 2% too large with Pr or Nd and 1 to 2% too small with Dy to Tm, against 0.5% too large with Y, La or Lu."], "values": {"volume_Å3_per_atom": 23.76, "density_g_per_cm3": 6.02, "formation_energy_eV_per_atom": -2.35, "band_gap_eV": 2.17, "least_direct_gap_eV": 2.17, "magnetic_order_without_4f_moments": "none"}, "structure": {"cell": {"a": 10.128, "b": 4.016, "c": 17.723, "beta": 98.59}, "sites": [["Er", "2e", 0.0098, 0.25, 0.0996], ["Er", "2e", 0.3124, 0.25, 0.4807], ["Er", "2e", 0.3129, 0.25, 0.7797], ["Er", "2e", 0.3754, 0.25, 0.0702], ["Er", "2e", 0.6718, 0.25, 0.7178], ["Er", "2e", 0.952, 0.25, 0.3857], ["S", "2e", 0.1336, 0.25, 0.9703], ["S", "2e", 0.1819, 0.25, 0.3204], ["S", "2e", 0.2284, 0.25, 0.6288], ["S", "2e", 0.45, 0.25, 0.9246], ["S", "2e", 0.4913, 0.25, 0.2318], ["S", "2e", 0.5491, 0.25, 0.576], ["S", "2e", 0.7931, 0.25, 0.8664], ["S", "2e", 0.8605, 0.25, 0.2155], ["S", "2e", 0.8826, 0.25, 0.5308]], "relaxed_in": "LAK", "starting_structure": "a measured one from the Crystallography Open Database", "before_relaxation": {"space_group": "P2_1/m", "cell": {"a": 10.072, "b": 3.976, "c": 17.389, "beta": 98.66}, "sites": [["Er", "2e", 0.0132, 0.25, 0.1014], ["Er", "2e", 0.311, 0.25, 0.4794], ["Er", "2e", 0.313, 0.25, 0.7796], ["Er", "2e", 0.3755, 0.25, 0.07], ["Er", "2e", 0.6705, 0.25, 0.7188], ["Er", "2e", 0.9508, 0.25, 0.3849], ["S", "2e", 0.1331, 0.25, 0.9685], ["S", "2e", 0.1795, 0.25, 0.3171], ["S", "2e", 0.2321, 0.25, 0.6269], ["S", "2e", 0.4474, 0.25, 0.9244], ["S", "2e", 0.4925, 0.25, 0.2323], ["S", "2e", 0.5481, 0.25, 0.5762], ["S", "2e", 0.7892, 0.25, 0.8688], ["S", "2e", 0.863, 0.25, 0.2176], ["S", "2e", 0.8847, 0.25, 0.5335]]}}, "measured": ["Measured at an unlisted temperature: a = 10.072 Å, b = 3.976 Å, c = 17.389 Å and β = 98.66° (Journal of Alloys and Compounds 323, 91, 2001; COD 1526828). The relaxed volume is 3.5% larger. In the measured cell, the relaxed fractional coordinates put every atom within 0.07 Å of its measured place."], "notes_on_the_results": {"notes": ["Relaxed Er₂S₃: space group P2_1/m, 30 atoms in the primitive cell, 23.76 Å³ per atom, 6.02 g/cm³", "Neighbours: Er1 and Er3 have 6 S at 2.67 to 2.85 Å [ErS₆ octahedron, angles 78 to 107°]. Er2 and Er6 have 7 S at 2.70 to 3.02 Å. Er4 has 7 S at 2.67 to 2.96 Å. Er5 has 6 S at 2.63 to 2.83 Å [ErS₆ octahedron, angles 84 to 99°]. S1, S2 and S3 have 4 Er at 2.64 to 2.95 Å. S4 and S6 have 4 Er at 2.63 to 2.80 Å. S5 and S7 have 5 Er at 2.74 to 2.96 Å. S8 has 4 Er (2 at 2.68, 1 at 2.73 and 1 at 3.02 Å). S9 has 5 Er (1 at 2.76, 2 at 2.80 and 2 at 2.88 Å). The shortest Er–Er distance is 3.78 Å.", "Formation energy: −2.350 eV per atom, from hcp Er (space group P6_3/mmc, with weak ferromagnetic 5d moments in LAK) and orthorhombic S₈ (space group Fddd).", "Magnetism: no moments survive from a start with parallel spins. Er's 4f moment is left out, since its 4f electrons are held in the core.", "Band gap (LAK): 2.17 eV, direct, at Γ."]}, "run_times": {"this_calculation": ["The learned potential PET-OMat, first guess at the structure, which DFT may not use (30 atoms): 8 s on 4 vCPUs (Intel Xeon).", "VASP, LAK single point (30 atoms, 8 k-points, spin-polarised, light settings): 12 min on 4 vCPUs (AMD EPYC).", "VASP, LAK single point (30 atoms, 30 k-points): 4.3 min on 16 vCPUs (Intel Xeon).", "The learned potential PET-OMat, finite-difference Hessian to precondition DFT's relaxation (30 atoms): 10 s on 4 vCPUs (Intel Xeon).", "VASP, LAK relaxation (30 atoms, 8 k-points, 5 steps): 14 min on 16 vCPUs (AMD EPYC).", "VASP, LAK single point with band energies (30 atoms, 16 k-points, bands at 57 k-points): 19 min on 16 vCPUs (Intel Xeon).", "Together these used 11 vCPU-hours."]}}